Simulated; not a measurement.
{"formula": "K2BaNpO5", "space_group": "Immm", "property": "lattice thermal conductivity", "of": {"temperature_K": 300}, "method": {"name": "harmonic phonons by finite displacements in r²SCAN", "program": "Our DFT code for the forces and phonopy 4.13 for the interpolation, with our own scripts for the force constants and sums", "known_error": "In our tests of r²SCAN, 11 of 136 crystals with a measured structure had an imaginary mode, and in 7 crystals whose lowest mode was at 20i to 73i cm⁻¹, VASP's lay within 9 cm⁻¹ of it."}, "notes": ["Its magnetic state has less symmetry than its space group, as has any distortion that comes with it, which can split modes, and where it makes two kinds of one named point, the softer is listed.", "Wavevectors q are in the reciprocal axes of the conventional cell.", "The vibrations are calculated without spin–orbit coupling, which can shift them with such heavy atoms.", "We haven't tested the vibrations of any compound of Np, Pu, Am or Cm against measurement.", "The remaining notes are on the crystal's structure and ground state.", "A partly filled 5f shell has several states in r²SCAN, and a calculation can end in one that is up to 0.1 eV per atom above the lowest, with another gap and another ranking of the magnetic orders.", "The ground state's moments on neptunium are the spins alone, without the orbital moments that spin–orbit coupling brings. The real moments on neptunium, and their order, may be quite different, or they may vanish.", "r²SCAN puts the filled 5f levels of neptunium too high and the empty ones too low, so the real gap may be much wider than r²SCAN's, as it was by 1.5 to 2 eV in our tests of three dioxides.", "With spin–orbit coupling a gap in r²SCAN is usually too narrow, so it needn't be nearer the real one than the gap without.", "r²SCAN can choose the wrong magnetic order, or give one to a crystal that really has none."], "caution": "Some of these results are doubtful; see the notes after them.", "structure": {"cell": {"a": 4.262, "b": 6.047, "c": 12.705}, "sites": [["K", "4i", 0, 0, 0.2796], ["Ba", "2b", 0, 0.5, 0.5], ["Np", "2d", 0.5, 0, 0.5], ["O", "2c", 0.5, 0.5, 0], ["O", "8l", 0, 0.2593, 0.1103]], "relaxed_in": "r²SCAN", "starting_structure": "a calculated one from the Alexandria database"}, "values": {"conductivity_W_per_m_K": null}, "ground_state": {"method": "r²SCAN", "program": "our DFT code", "energy_above_hull_meV_per_atom": 11, "magnetic_order": "antiferromagnetic"}, "notes_on_the_results": {"notes": ["No conductivity was calculated, since the Boltzmann equation needs every phonon to be real.", "There are imaginary modes at 3 of the 6 wavevectors that were calculated. The lowest calculated mode is 113i cm⁻¹ at q = (1/2, 0, 1/2). It has 100% of its kinetic energy on O. O moves furthest. So the crystal would distort at 0 K, unless zero-point motion prevents it. Heat can make such a structure stable, which harmonic phonons can't show."]}, "run_times": {"this_property": ["Our DFT code, r²SCAN single point, 80 runs (spin-polarised): from 15 s (18 atoms, 96 k-points) to 5.6 min (36 atoms, 48 k-points) on 16 vCPUs, summing to 3.0 h.", "Our DFT code, PBEsol+U single point, 4 runs (18 atoms, 3×3×3 k-mesh, spin-polarised): from 10 s (light settings) to 18 s on 4 vCPUs (Intel Xeon), summing to 57 s.", "Our DFT code, PBEsol+U single point (18 atoms, 5×5×5 k-mesh, spin-polarised): 22 s on 16 vCPUs (Intel Xeon).", "Our DFT code, PBEsol+U search for the lowest filling of the orbitals, 2 runs (18 atoms, 8 k-points, spin-polarised, light settings): 7 to 11 s each on 4 vCPUs (Intel Xeon).", "Our DFT code, PBEsol+U relaxation (18 atoms, 3×3×3 k-mesh, spin-polarised, 6 steps): 61 s on 16 vCPUs (Intel Xeon).", "Our DFT code, PBEsol+U single point with band energies, 3 runs (18 atoms, 5×5×5 k-mesh, spin-polarised): from 14 s (bands at 17 k-points) to 36 s (bands at 80 k-points) on 16 vCPUs (Intel Xeon), summing to 73 s.", "Our DFT code, PBEsol+U DFPT permittivity and Born charges with their ground state (18 atoms, 60 k-points, spin-polarised): 5.7 min on 16 vCPUs (Intel Xeon).", "phonopy, phonon spectrum and thermal properties from given force constants (9 atoms): 3 s on 4 vCPUs (Intel Xeon).", "phonopy, phonon density of states from given force constants (9 atoms): 2 s on 4 vCPUs (Intel Xeon).", "Together these used 51 vCPU-hours."]}}